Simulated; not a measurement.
{"formula": "SrCu2F6", "space_group": "C2/m", "property": "magnetic ground state among collinear orders", "method": {"name": "r²SCAN", "program": "dft", "known_error": "On insulators without a U in our tests, it told rightly whether a magnet has a net moment or is an antiferromagnet in 124 of 135, missed measured ordered moments by 0.4 μB on average, and gave an order to 9 of 22 that really have none. Its competing phases and elements may have used one too. Put on one zero, their energies agreed within 0.13 meV per atom in nine of ten, but about one magnetic run in fifty ended in another state."}, "notes": ["The moments are spins alone, and a site's is that within a sphere whose radius is about 0.4 of its atom's shortest bond.", "A label such as F2 counts that element's sites, in the structure's order."], "caution": "Some of these results are doubtful; see the notes after them.", "values": {"magnetic_order": "antiferromagnetic", "kind_of_order_is_decided_in_this_method": true, "net_moment_μB_per_formula_unit": 0.0, "site_moments_μB": {"Cu": [0.77, -0.77], "F2": [0.06, -0.06]}, "list_of_orders_from_another_structure_or_filling": [{"order": "spins opposed in 2/3 of the Cu–Cu pairs at 3.09 Å and half at 5.08 Å", "energy_meV_per_magnetic_atom": -15.5}, {"order": "spins opposed in 1/3 of the Cu–Cu pairs at 3.09 Å and all at 5.08 Å", "energy_meV_per_magnetic_atom": -5.6}, {"order": "the ground state's order (spins opposed in 1/3 of the Cu–Cu pairs at 3.09 Å and none at 5.08 Å)", "energy_meV_per_magnetic_atom": -5.4}, {"order": "parallel spins", "energy_meV_per_magnetic_atom": 0}, {"order": "spins opposed in all of the Cu–Cu pairs at 3.09 Å and none at 5.08 Å", "energy_meV_per_magnetic_atom": 107}]}, "structure": {"cell": {"a": 5.653, "b": 8.763, "c": 5.216, "beta": 94.78}, "sites": [["Sr", "2a", 0, 0, 0], ["Cu", "4h", 0, 0.3312, 0.5], ["F", "4i", 0.3678, 0, 0.2924], ["F", "8j", 0.1607, 0.1857, 0.7176]], "relaxed_in": "r²SCAN", "starting_structure": "a calculated one from the Alexandria database"}, "ground_state": {"method": "r²SCAN", "program": "dft", "energy_above_hull_meV_per_atom": 41}, "notes_on_the_results": {"notes": ["By their coarse meshes of k-points, the list's energies can be several meV off.", "The runs in the list of orders had another structure, spin state or filling of the orbitals than the ground state, so their energies don't measure the coupling of its spins.", "The crystal's relaxation began in space group P-31m with 9 atoms in the primitive cell, and didn't keep that symmetry.", "Spins are opposed in all of the Cu–Cu pairs at 2.96 Å and in none at 3.16 Å. The spins form (010) layers 1.4 to 3.0 Å apart, two up and two down.", "This is the lowest state found from 14 collinear starts. The list's distances and energies, per Cu, are from rougher runs with fewer k-points, on the structure to which parallel spins first relaxed. With the two compared states relaxed and with the full k-points, this state lies 3.8 meV per Cu below parallel spins. The order that is lowest in the list ends 4.9 meV per Cu above this one. The list leaves out further states, from +0.5 up. In the list, the states at 0 and +107 are metals.", "Parallel spins gain 274 meV per Cu on leaving the crystal's symmetry, under which the electrons share a degenerate level's orbitals equally. That comes from filling some of those orbitals rather than others, together with the distortion, and mostly from the filling if the atoms hardly move. The comparison of the orders allows for it.", "Without a U, the gap in r²SCAN of a compound with moments on an open d shell can be several times too narrow."]}}